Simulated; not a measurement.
{"formula": "FeInTeO6", "space_group": "P4_2nm", "property": "dielectric response", "method": {"name": "r²SCAN+U (U = 2.5 eV on Fe) finite displacements for the vibrations and the Born charges, by forces and Berry phases, and HSE06 perturbation theory for the electronic permittivity, at 0 K, in its magnetic order and averaged over that order's domains", "program": "dft", "known_error": "In our tests of this method on magnetic insulators in which HSE06 gave a value, most of them with a U, the electronic permittivity was typically 5% from the measured one (12 crystals, whose mean errors reached 10%), and the static one typically 7% (15, many measured at room temperature, whose mean errors reached 21%)."}, "notes": ["Perturbation theory here doesn't take r²SCAN with spin, so the electronic permittivity is HSE06's, on the same structure.", "The indices and the reflectance, at normal incidence, hold well below the gap and above the vibrations, and the polarisability is by Clausius and Mossotti's relation. A single permittivity is a mean over directions, and the single index and the reflectance follow from the mean electronic permittivity. The principal indices are listed lowest first, and the birefringence is their spread.", "Tensors have x along a and y in the plane of a and b, and a Born tensor is that of the atom at its site's listed position, with a row for each direction of the field. An element's sites are numbered in the structure's order.", "The listed frequencies are harmonic, at Γ and transverse, with each degenerate set given once. Stability away from Γ wasn't calculated.", "The static permittivity is for a cell that keeps its shape, so it leaves out any part from a piezoelectric strain.", "The values leave out spin–orbit coupling.", "The remaining notes are on the crystal's structure and ground state.", "In our tests on oxides, the gap in r²SCAN with a U missed measured ones by 0.5 eV on average, and was about as often too wide as too narrow.", "r²SCAN+U can choose the wrong magnetic order, or give one to a crystal that really has none."], "values": {"static_permittivity": 14.1, "electronic_permittivity": 4.39, "ionic_permittivity": 9.72, "refractive_index": 2.1, "principal_refractive_indices": [2.061, 2.061, 2.166], "birefringence": 0.105, "reflectance_below_the_gap": 0.125, "electronic_polarisability_Å3_per_formula_unit": 13.2, "static_permittivity_tensor": [[14.9, 0, 0], [0, 14.9, 0], [0, 0, 12.5]], "electronic_permittivity_tensor": [[4.25, 0, 0], [0, 4.25, 0], [0, 0, 4.69]], "born_charges_e": [{"site": "Fe", "mean": 4.02, "tensor": [[3.85, -0.52, 0], [-0.52, 3.85, 0], [0, 0, 4.36]]}, {"site": "In", "mean": 3.55, "tensor": [[3.44, -0.35, 0], [-0.35, 3.44, 0], [0, 0, 3.78]]}, {"site": "Te", "mean": 5.58, "tensor": [[5.48, -0.77, 0], [-0.77, 5.48, 0], [0, 0, 5.78]]}, {"site": "O1", "mean": -2.15, "tensor": [[-1.88, -0.55, -0.03], [-0.55, -1.88, -0.03], [0.03, 0.03, -2.7]]}, {"site": "O2", "mean": -2.2, "tensor": [[-2.22, -0.9, 0.31], [-0.9, -2.22, 0.31], [0.2, 0.2, -2.18]]}, {"site": "O3", "mean": -2.22, "tensor": [[-2.28, -1.02, -0.23], [-1.02, -2.28, -0.23], [-0.25, -0.25, -2.09]]}], "infrared_active_frequencies_cm-1": [97, 122, 178, 225, 248, 255, 271, 296, 304, 332, 410, 439, 460, 480, 531, 556, 588, 613, 615, 628, 718, 757], "permittivity_that_each_adds": [0.03, 0.02, 1.14, 1.9, 1.22, 0.04, 0.1, 0.59, 0.77, 0.71, 0.0, 1.67, 0.03, 0.33, 0.08, 0.0, 0.28, 0.01, 0.15, 0.61, 0.02, 0.0], "other_optical_frequencies_cm-1": [109, 150, 162, 234, 251, 283, 299, 387, 400, 507, 573, 618, 625, 730, 772], "highest_polar_longitudinal_frequency_cm-1": 765}, "structure": {"cell": {"a": 4.716, "c": 9.378}, "sites": [["Fe", "2a", 0, 0, 0], ["In", "2a", 0, 0, 0.3302], ["Te", "2a", 0, 0, 0.6645], ["O", "4c", 0.182, 0.182, 0.8249], ["O", "4c", 0.1966, 0.1966, 0.5135], ["O", "4c", 0.2101, 0.2101, 0.1571]], "relaxed_in": "r²SCAN+U (U = 2.5 eV on Fe)", "starting_structure": "a calculated one from the Alexandria database"}, "ground_state": {"method": "r²SCAN+U", "program": "dft", "energy_above_hull_meV_per_atom": 25, "magnetic_order": "antiferromagnetic"}, "notes_on_the_results": {"notes": ["Of the 9.72 that the ions add to the mean permittivity, 1.90 comes from the vibration at 225 cm⁻¹ (kinetic energy 68% Fe and 23% O), 1.67 from that at 439 cm⁻¹ (70% O and 28% Te) and 1.22 from that at 248 cm⁻¹ (53% O and 35% Fe). The lowest vibration that adds 0.1 or more is at 178 cm⁻¹ (53% In, 26% O and 11% Fe), and adds 1.14. The polar vibrations' mean frequency, weighted by what each adds and taken over inverse squares, is 272 cm⁻¹.", "The lowest optical vibration's kinetic energy is 70% In and 21% Te, and the highest one's 99% O.", "For comparison, the crystal was relaxed again and calculated wholly in PBEsol, with a U of 3.5 eV on Fe. Its volume there is 0.4% larger. Its gap on the k-mesh is then 1.46 eV. That gives a mean electronic permittivity of 5.64 and a static one of 16.7, with the lowest vibration at 91 cm⁻¹. That relaxation, and any run in PBEsol with phonons or Berry phases, count in this record's times, but not in its values."]}, "run_times": {"this_property": ["r²SCAN+U finite-difference Γ-point phonons with their ground state (36 atoms, 32 k-points, spin-polarised): 8.8 min on 16 vCPUs (AMD EPYC).", "r²SCAN+U single point with Berry-phase polarisation, 55 runs (36 atoms, 54 k-points, spin-polarised): 22 s to 2.1 min each on 16 vCPUs, summing to 69 min.", "HSE06 single point (36 atoms, 12 k-points, spin-polarised): 96 s on 16 vCPUs (Intel Xeon).", "HSE06 DFPT permittivity and Born charges with their ground state (36 atoms, 12 k-points, further k-points of its own for the field's response, spin-polarised): 12 min on 32 vCPUs (Intel Xeon).", "PBEsol+U single point (36 atoms, 24 k-points, spin-polarised): 42 s on 4 vCPUs (AMD EPYC).", "PBEsol+U single point (36 atoms, 90 k-points, spin-polarised): 43 s on 16 vCPUs (AMD EPYC).", "PBEsol+U relaxation (36 atoms, 24 k-points, spin-polarised, 5 steps): 23 s on 16 vCPUs (AMD EPYC).", "PBEsol+U single point with band energies, 2 runs (36 atoms, 90 k-points, spin-polarised): 48 s (bands at 5 k-points) and 51 s (bands at 66 k-points) on 16 vCPUs (AMD EPYC).", "PBEsol+U DFPT Γ-point phonons, permittivity and Born charges with their ground state (36 atoms, 60 k-points, further k-points of its own for the field's response, spin-polarised): 22 min on 16 vCPUs (Intel Xeon).", "Together these used 34 vCPU-hours."]}}